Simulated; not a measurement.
{"formula": "BaNdInO4", "space_group": "P2_1/c", "property": "effective masses", "method": {"name": "r²SCAN without spin–orbit coupling or phonons, as the bare bands' conductivity masses, averaged over each edge's carriers at 300 K", "program": "Our DFT code and BoltzTraP2 26.3.1", "known_error": "We have no test with 4f electrons in the core, and in our tests against HSE06 with spin–orbit coupling, r²SCAN's mean masses were 8% off for the electrons of 12 semiconductors and 13% off for the holes of nine, which were mostly too light."}, "notes": ["A carrier's mass is the harmonic mean over directions.", "The distance to the next band is the least at one k-point, among the states within 0.1 eV of the edge.", "Spin–orbit coupling on its heavy atoms can change the masses markedly.", "Real 4f levels, which are left out, can lie within the gap, and then take the place of a band edge.", "Coordinates of k are in the reciprocal axes of the conventional cell.", "The remaining notes are on the crystal's structure and ground state.", "Nd is calculated as trivalent, with its 4f electrons held in the core, so their moment and levels are left out. Its PAW file is pslibrary's, regenerated with an added f projector that was set by agreement with VASP.", "The gap in r²SCAN is usually too narrow, but the 4f levels that are left out, above all Pr's and Tb's, can really lie inside a wide gap, and make the real one narrower still."], "values": {"electron_mass_mₑ": 0.37, "electron_masses_by_direction_mₑ": {"at 18° from [101]": 0.33, "at 13° from [10−1]": 0.4, "along b": 0.41}, "electron_density_of_states_mass_mₑ": 0.37, "effective_density_of_conduction_states_at_300_K_per_cm3": 5.6e+18, "conduction_bottom_at": "Γ", "distance_to_the_next_conduction_band_eV": 0.9, "hole_mass_mₑ": 1.9, "hole_masses_by_direction_mₑ": {"at 2° from c": 1.2, "along b": 1.6, "at 2° from the normal to the bc plane": 6.5}, "hole_density_of_states_mass_mₑ": 3.1, "effective_density_of_valence_states_at_300_K_per_cm3": 1.3e+20, "valence_top_at": "zone-boundary point k = (0.5, 0, 0)", "distance_to_the_next_valence_band_eV": 0.0}, "structure": {"cell": {"a": 9.132, "b": 6.081, "c": 8.291, "beta": 103.38}, "sites": [["Ba", "4e", 0.1465, 0.2486, 0.0288], ["Nd", "4e", 0.4525, 0.7475, 0.6068], ["In", "4e", 0.1678, 0.7443, 0.2938], ["O", "4e", 0.0141, 0.0137, 0.2273], ["O", "4e", 0.1819, 0.6928, 0.0475], ["O", "4e", 0.3492, 0.0075, 0.8753], ["O", "4e", 0.3865, 0.5471, 0.831]], "relaxed_in": "r²SCAN", "starting_structure": "a measured one from the Crystallography Open Database"}, "ground_state": {"method": "r²SCAN", "program": "our DFT code", "energy_above_hull_meV_per_atom": 0, "magnetic_order_without_4f_moments": "none"}, "run_times": {"this_property": ["Our DFT code, r²SCAN single point with band energies, 6 runs (28 atoms, 24 k-points): from 14 s (bands at 39 k-points) to 67 s (bands at 320 k-points) on 16 vCPUs (AMD EPYC), summing to 3.6 min.", "BoltzTraP2, band interpolation and Boltzmann transport (28 atoms, 9 bands, 599 irreducible k-points): 17 s on 4 vCPUs (Intel Xeon).", "Together these used 59 vCPU-minutes."]}}